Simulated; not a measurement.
{"formula": "YRhBN", "space_group": "P4/nmm", "property": "Bader charges", "method": {"name": "r²SCAN, with Bader's analysis of the density", "program": "our DFT code", "known_error": "In our tests on over 100 crystals, our DFT code's and VASP's mean charges of an element differed by 0.01 e in the median, and by about 0.3 e at most, in perchlorates, where our DFT code's match a calculation with all the electrons."}, "notes": ["A Bader charge is not an oxidation state: in a salt it's usually smaller, and in an alloy it also counts how the atoms share the space.", "Our own script averages the atoms' charges, and gives any maximum of the density on a bond between two like atoms of a non-metal or metalloid to those atoms.", "Electrons between the atoms, as in an electride, count as an atom's unless the density has a maximum there."], "structure": {"origin_choice": 2, "cell": {"a": 3.699, "c": 7.411}, "sites": [["Y", "2c", 0.25, 0.25, 0.3361], ["Rh", "2a", 0.75, 0.25, 0], ["B", "2c", 0.25, 0.25, 0.8451], ["N", "2c", 0.25, 0.25, 0.6445]], "relaxed_in": "r²SCAN", "starting_structure": "a calculated one from the Open Quantum Materials Database"}, "values": {"mean_charges_e": {"Y": 1.96, "Rh": -0.58, "B": 0.73, "N": -2.11}, "mean_basin_volumes_Å3": {"Y": 13.5, "Rh": 16.0, "B": 5.5, "N": 15.7}}, "ground_state": {"method": "r²SCAN", "program": "our DFT code", "energy_above_hull_meV_per_atom": 0, "magnetic_order": "none"}, "run_times": {"this_property": ["Our DFT code, r²SCAN single point with Bader charges (8 atoms, 968 k-points): 20 s on 4 vCPUs (AMD EPYC)."]}}